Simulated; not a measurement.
{"film": "amorphous In–Ga–Zn oxide (In:Ga:Zn = 1:4:1)", "defect": "one added H", "method": "Plane-wave PAW DFT in VASP 6.6.1, with the potentials In_d, Ga_d_GW, Zn, O and H, at 450 eV, in a periodic amorphous cell of about 72 metal atoms, made self-consistent at the one k-point (¼, ¼, ¼). Each run begins with a rough one in PBEsol, which in a charged cell gives a BRMIX warning, as it starts from neutral atoms. Every run is a single point at a structure that r²SCAN relaxed in our DFT code, in a cell that a learned potential had quenched. A defect's structure is a minimum from a search about one site. It needn't be the lowest there, nor its charge the stable one. The cell has one defect for about 100 O, and a uniform background cancels any charge. Its O are matched to the perfect film's by the least movement, which also names any vacant site, and a distance from the defect is from the nearest of that site and its H. r²SCAN and LAK are meta-GGAs, and HSE06 is a screened hybrid. A quadrupole coupling, as NMR sees it, is C_Q = eQV_zz/h, where V_zz is the largest principal value in size of the electric field gradient at the nucleus, with the atoms at rest and no spin. η is that tensor's asymmetry, from 0 to 1, and near 1 the sign of C_Q means little. Q is 2.85783 for ²H, −25.58 for ¹⁷O, 772 for ¹¹⁵In, 107 for ⁷¹Ga and 122 for ⁶⁷Zn, in mb (Pyykkö, Mol. Phys. 116, 1328, 2018), the last good to 8%. The cores are frozen, so their polarisation is left out. The atoms described are any H, any hydroxyl's O, the nearest metal to any H on metal and, where electrons are trapped, the nearby metal or pair of metals whose spheres gain most s electrons in r²SCAN. Beside an H, those must also match the metals that hold the electrons in our DFT code. If that leaves no O or no metal, the most changed one is added, which is that within 4 Å whose 1s level the defect moves most, up or down. In, Ga and Zn count as bonded to O within 2.65, 2.35 and 2.5 Å, and to H within 2.45, 2.2 and 2.25, and H to O within 1.3.", "film's_making": "The film is modelled by 8 cubic, periodic and stoichiometric cells of 174 atoms, with no surface and no hydrogen of their own. A learned potential cooled each from a melt, at 10 K/ps from 1,900 to 700 K, at no pressure. r²SCAN relaxed the cells to zero pressure, though a cube keeps a shear stress of about 1 GPa, and aged them: it put a vacancy (neutral, and +2) or a proton at each O, or a hydride beside each metal atom, relaxed, undid that and relaxed again, and kept any form that was over 0.04 eV lower with no O–O or metal–metal bond. A wider search can still find lower ones. A sputtered or ALD film isn't made so, and its structure may differ.", "known_errors": "Against PySCF's r²SCAN with all electrons in 11 small molecules, the gradients at In, Ga and Zn were on average 10 to 12% too small with the usual potentials, and 2 to 4% with semicore ones, which free the next s and p shells. With either they were about 4% too small at O, and 3% too large at H. In four cells of amorphous InGaZnO₄, semicore potentials raised In's by 10%, Ga's by 9% and Zn's by 4%. No value here is corrected for that. In five defects' cells with the usual potentials, a cutoff of 600 eV or four k-points moved an element's in r²SCAN by under 1% on average. No larger cell was tried, and no second code has repeated a film.", "lab_check": "Against seven measured couplings of Zn, Ga and O in crystalline oxides and hydroxides, r²SCAN's median miss was 20%, which misses our bar of 15%, LAK's 20% and HSE06's 18%. r²SCAN's were 20 to 26% too small at three Ga, 43% at the one Zn, and up to 17% too large at three O. With semicore potentials, which we tried afterwards, its median miss was 18%. We found none at In or H, or in a film.", "series": "Quadrupole couplings: added H atoms in amorphous In–Ga–Zn oxide (In:Ga:Zn = 1:4:1)", "cell": {"name": "cell 4, site 159", "atoms_with_no_defect": "In12 Ga48 Zn12 O102", "side_Å": 12.87, "film's_density_g/cm³": 5.53}, "charge": "+1", "hydrogen_is": "a hydroxyl", "atoms_within_4_Å_of_the_defect_or_described_below,_by_their_numbers_in_this_cell,_xyz_in_Å": "H 174: 0.00 0.00 0.00; O 134: -0.54 0.46 0.65; O 87: 1.93 -0.90 0.08; Zn 71: 0.60 -2.29 -0.24; Ga 45: 2.01 0.24 -1.40; O 152: 0.79 1.63 -1.70; Ga 37: -0.98 -0.78 2.20; O 105: -1.01 -2.16 0.84; O 73: -2.21 -0.54 -1.34; In 7: -2.16 1.49 -0.47; In 4: 0.29 2.17 1.81; O 148: 0.33 -1.90 -2.17; Zn 60: 2.18 -0.57 2.13; Ga 28: -2.44 -2.01 -0.24; O 151: 0.63 -1.44 2.81; Ga 52: -1.25 -1.14 -2.83; O 103: -0.98 0.93 3.03; O 162: 2.41 1.37 1.94; O 163: -1.36 3.00 0.89; O 141: 3.24 1.65 -0.84; Ga 43: 1.96 2.99 -1.09; O 121: -0.61 0.32 -3.75; O 97: 2.80 -0.85 -2.59; O 88: -1.94 2.66 -2.17; Ga 49: -0.63 2.07 -3.30", "about_this_form": ["A wider search in r²SCAN has since found a lower form at this site and charge."], "nuclei": [{"nucleus": "²H of atom 174", "is": "a hydroxyl's H", "neighbours_(and_how_many_O_each_metal_has)": "nearest O at 0.963 and 2.13 Å; its O has Ga at 2.03 Å (5 O), In at 2.22 Å (6 O), In at 2.23 Å (5 O)", "C_Q_MHz": {"r²SCAN": 0.303, "LAK": 0.304, "HSE06": 0.306}, "η": {"r²SCAN": 0.03, "LAK": 0.03, "HSE06": 0.03}}, {"nucleus": "¹⁷O of atom 134", "is": "a hydroxyl's O", "neighbours_(and_how_many_O_each_metal_has)": "Ga at 2.03 Å (5 O), In at 2.22 Å (6 O), In at 2.23 Å (5 O); H at 0.963 Å", "from_the_defect_Å": 0.96, "in_the_perfect_film": "Ga at 1.91 Å (5 O), In at 2.13 Å (5 O), In at 2.16 Å (6 O)", "moved_from_there_Å": 0.08, "in_the_perfect_film_in_r²SCAN": {"C_Q_MHz": 3.69, "η": 0.19}, "C_Q_MHz": {"r²SCAN": -5.88, "LAK": -6.2, "HSE06": -5.88}, "η": {"r²SCAN": 0.21, "LAK": 0.17, "HSE06": 0.22}}, {"nucleus": "⁷¹Ga of atom 37", "is": "the most changed metal within 4 Å", "neighbours": "O at 1.84, 1.85, 1.90, 1.94 and 2.03 Å; nearest metal Zn at 2.98 Å", "from_the_defect_Å": 2.53, "in_the_perfect_film": "O at 1.87, 1.88, 1.91, 1.91 and 1.98 Å; nearest metal Zn at 2.93 Å", "moved_from_there_Å": 0.14, "in_the_perfect_film_in_r²SCAN": {"C_Q_MHz": 9.4, "η": 0.34}, "C_Q_MHz": {"r²SCAN": 16.8, "LAK": 16.9, "HSE06": 17.3}, "η": {"r²SCAN": 0.22, "LAK": 0.2, "HSE06": 0.21}}], "other_atoms_within_4_Å": {"columns": "the atom (and its neighbours), its distance from the defect in Å, C_Q in MHz in the perfect film in r²SCAN, the same here in r²SCAN, LAK and HSE06, and η here in r²SCAN", "rows": ["O 87 (GaZn3) 2.13 -2.67 2.58 -2.52 2.67 0.99", "Zn 71 (4 O) 2.38 -19.0 -15.0 -15.2 -15.4 0.43", "Ga 45 (4 O) 2.46 30.2 26.4 26.6 27.3 0.73", "O 152 (Ga3) 2.48 5.10 4.65 4.39 4.82 0.65", "O 105 (Ga2Zn) 2.53 2.30 3.33 3.10 3.45 0.23", "O 73 (InGa2) 2.64 5.12 5.51 5.15 5.72 0.17", "In 7 (5 O) 2.67 -149 -90 -88 -94 0.66", "In 4 (6 O) 2.84 181 -217 -215 -229 0.61", "O 148 (Ga2Zn) 2.90 5.19 5.27 4.97 5.43 0.30", "Zn 60 (4 O) 3.10 19.1 22.2 22.7 22.9 0.36", "Ga 28 (4 O) 3.17 12.3 10.8 10.7 11.1 0.77", "O 151 (Ga2Zn) 3.22 5.37 5.55 5.13 5.76 0.24", "Ga 52 (4 O) 3.30 -10.3 -12.6 -12.7 -13.0 0.24", "O 103 (InGa2) 3.32 5.16 5.29 4.84 5.54 0.46", "O 162 (InGa2Zn) 3.38 3.32 3.37 3.13 3.51 0.20", "O 163 (In3) 3.41 3.83 4.29 3.87 4.51 0.69", "O 141 (InGa3) 3.73 2.94 2.93 2.81 3.01 0.41", "Ga 43 (4 O) 3.74 15.9 16.5 16.6 16.9 0.62", "O 121 (Ga3) 3.81 -4.15 -4.17 -3.97 -4.34 0.49", "O 97 (Ga3) 3.91 3.16 2.93 2.72 3.13 0.90", "O 88 (InGa2) 3.94 6.21 6.25 5.84 6.46 0.08", "Ga 49 (5 O) 3.95 19.5 22.7 23.3 23.5 0.35"]}, "run_times": ["r²SCAN ground state, with core levels and field gradients, in VASP, 2 runs (174 to 175 atoms): 668 to 909 s each on 16 vCPUs (AMD EPYC, Intel Xeon).", "LAK ground state, with core levels and field gradients, in VASP (175 atoms): 796 s on 16 vCPUs (AMD EPYC).", "HSE06 ground state, with core levels and field gradients, in VASP (175 atoms): 3,462 s on 16 vCPUs (Intel Xeon)."]}